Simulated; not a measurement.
{"formula": "C16H18CuO10", "space_group": "P-1", "property": "effective masses", "method": {"name": "r²SCAN+rVV10 without spin–orbit coupling or phonons, as the bare bands' conductivity masses, averaged over each edge's carriers at 300 K", "program": "The DFT code and BoltzTraP2 26.3.1"}, "notes": ["A carrier's mass is the harmonic mean over directions.", "The distance to the next band is the least at one k-point, among the states within 0.1 eV of the edge.", "A density-of-states mass is that of one band with both spins which would hold as many carriers.", "The moments are held in their order, which a real crystal may have lost at 300 K. Another order, even of nearly the same energy, can halve or double a heavy mass.", "Values are capped at 50 mₑ. A heavier mass is only rough, and the interpolation's noise can make it far too light.", "Coordinates of k are in the reciprocal axes of the conventional cell.", "The remaining notes are on the crystal's structure and ground state.", "r²SCAN binds monovalent Cu in oxides too weakly against divalent Cu and the metal, by about 0.1 eV for each Cu atom in our test against measurement. So it makes Cu₂O unstable against CuO and Cu, though the real one is stable.", "Without a U, the gap in r²SCAN+rVV10 of a compound with moments on an open d shell can be several times too narrow.", "r²SCAN+rVV10 can choose the wrong magnetic order, or give one to a crystal that really has none."], "caution": "Some of these results are doubtful; see the notes after them.", "structure": {"cell": {"a": 6.994, "b": 7.291, "c": 9.723, "alpha": 69.09, "beta": 83.21, "gamma": 61.45}, "sites": [["Cu", "1a", 0, 0, 0], ["H", "2i", 0.1902, 0.4924, 0.4393], ["H", "2i", 0.2146, 0.189, 0.1284], ["H", "2i", 0.228, 0.1521, 0.6459], ["H", "2i", 0.2667, 0.8433, 0.3341], ["H", "2i", 0.2765, 0.7852, 0.7365], ["H", "2i", 0.27, 0.4061, 0.9297], ["H", "2i", 0.3051, 0.0935, 0.9098], ["H", "2i", 0.3405, 0.4067, 0.7691], ["H", "2i", 0.4094, 0.8468, 0.0258], ["C", "2i", 0.1576, 0.572, 0.1469], ["C", "2i", 0.2007, 0.3609, 0.2715], ["C", "2i", 0.2051, 0.3511, 0.4171], ["C", "2i", 0.224, 0.1772, 0.2416], ["C", "2i", 0.2285, 0.1603, 0.5322], ["C", "2i", 0.2504, 0.9859, 0.3558], ["C", "2i", 0.2516, 0.9778, 0.5019], ["C", "2i", 0.2785, 0.7777, 0.6245], ["O", "2i", 0.1088, 0.7425, 0.1814], ["O", "2i", 0.1601, 0.5824, 0.0157], ["O", "2i", 0.2914, 0.9544, 0.9472], ["O", "2i", 0.3033, 0.6089, 0.6079], ["O", "2i", 0.3527, 0.3063, 0.8719]], "relaxed_in": "r²SCAN+rVV10", "starting_structure": "a measured one from the Crystallography Open Database"}, "values": {"electron_mass_mₑ": "over 50", "electron_masses_by_direction_mₑ": {"at 15° from b": 30, "at 16° from the normal to the bc plane": "over 50", "at 5° from the normal to the ab plane": "over 50"}, "electron_density_of_states_mass_mₑ": 10, "effective_density_of_conduction_states_at_300_K_per_cm3": 8.1e+20, "conduction_bottom_at": "near k = (0.07, −0.04, 0.19)", "distance_to_the_next_conduction_band_of_its_spin_eV": 0.32, "distance_to_the_conduction_bottom_of_the_other_spin_eV": 0.35, "hole_mass_mₑ": 25, "hole_masses_by_direction_mₑ": {"along b": 9.4, "at 16° from [10−1]": "over 50", "at 7° from [1−11]": "over 50"}, "hole_density_of_states_mass_mₑ": 11, "effective_density_of_valence_states_at_300_K_per_cm3": 8.8e+20, "valence_top_at": "zone-boundary point k = (0, 0.5, 0.5)", "distance_to_the_next_valence_band_of_its_spin_eV": 0.59, "distance_to_the_valence_top_of_the_other_spin_eV": 0.27}, "ground_state": {"method": "r²SCAN+rVV10", "program": "dft", "energy_above_hull_meV_per_atom": 171, "magnetic_order": "ferromagnetic", "kind_of_order_is_decided_in_this_method": false}, "notes_on_the_results": {"notes": ["Electrons, whose edge lies at a point near k = (0.07, −0.04, 0.19): 29.7 mₑ at 15° from b, 58 at 16° from the normal to the bc plane and 200 at 5° from the normal to the ab plane, with a harmonic mean of 54. Their density-of-states mass, that of one band with both spins which would hold as many carriers as all their valleys do, is 10.2 mₑ. At the edge's own wavevector, the next band of its spin lies 0.45 eV higher. Among the states within 0.1 eV of the edge, that vertical distance falls to about 0.32 eV. The other spin's edge lies about 0.35 eV higher.", "Holes, whose edge lies at the zone-boundary point k = (0, 0.5, 0.5): 9.41 mₑ along b, 120 at 16° from [10−1] and 310 at 7° from [1−11], with a harmonic mean of 25.4. Their density-of-states mass, that of one band with both spins which would hold as many carriers as all their valleys do, is 10.7 mₑ. At the edge's own wavevector, the next band of its spin lies 0.66 eV lower. Among the states within 0.1 eV of the edge, that vertical distance falls to about 0.59 eV. The other spin's edge lies about 0.27 eV lower.", "HSE06 puts the conduction bottom at zone-boundary point k = (0, 0.5, 0), so the electrons' masses may differ from these.", "HSE06 puts the valence top near k = (−0.33, 0.33, 0.17), so the holes' masses may differ from these.", "The gap of these bands, 2.05 eV, is well under HSE06's, 3.89, but HSE06 can overstate the gaps of such compounds, so either may be the nearer.", "The remaining notes are on the crystal's structure and ground state.", "Its volume ends 8% smaller than in the measured structure from which it began. The calculation leaves out thermal and zero-point expansion.", "The magnetic order is undecided, since the lowest states are too close to rank with confidence."], "on_the_method": {"known_error": "We have no test on magnets or on crystals of molecules or on bands as narrow as its electrons' and holes', whose masses depend strongly on the functional, and whose real carriers often hop as small polarons."}}, "run_times": {"this_property": ["r²SCAN+rVV10 single point with band energies, 5 runs (45 atoms, 120 k-points, spin-polarised): from 26 s (bands at 2 k-points) to 2.3 min (bands at 320 k-points) on 16 vCPUs, summing to 5.5 min.", "BoltzTraP2, band interpolation and Boltzmann transport (45 atoms, 7 bands, 137 irreducible k-points): 5 s on 4 vCPUs (AMD EPYC).", "Together these used 88 vCPU-minutes."]}}